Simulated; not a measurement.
{"formula": "Fe3IrAl4", "space_group": "Pmmm", "property": "magnetic ground state among collinear orders", "method": {"name": "r²SCAN", "program": "dft", "known_error": "On metals of V to Ni other than oxides and halides in our tests, it told rightly whether a magnet has a net moment or is an antiferromagnet in 82 of 96, made strong magnets' net moments 14% too large on average, and gave moments to 13 of 22 that have no magnetic order. Its competing phases and elements may have used any of our builds. Put on one zero, their energies agreed within 0.13 meV per atom in nine of ten, but about one magnetic run in fifty ended in another state."}, "notes": ["The moments are spins alone, and a site's is that within a sphere whose radius is about 0.4 of its atom's shortest bond.", "A label such as Fe1 counts that element's sites, in the structure's order.", "The values with spin–orbit coupling rest on a further run, with no atom moved and the spins started along c. All the others leave it out.", "Moments that are too large can reverse the polarisation's sign, as they do in iron.", "r²SCAN puts the magnetic metals Cr, Fe and Co too low in energy beside many of their compounds, so one that has been made can seem unstable, most of all where that element is among its competing phases.", "In our tests r²SCAN made most magnetic metals' net moments too large, a few by over half. A weak moment can be several times too large, and even a large one may not be real."], "caution": "Some of these results are doubtful; see the notes after them.", "structure": {"cell": {"a": 2.828, "b": 4.256, "c": 8.512}, "sites": [["Fe", "1a", 0, 0, 0], ["Fe", "2r", 0, 0.5, 0.2473], ["Ir", "1c", 0, 0, 0.5], ["Al", "1f", 0.5, 0.5, 0], ["Al", "1h", 0.5, 0.5, 0.5], ["Al", "2s", 0.5, 0, 0.2482]], "relaxed_in": "r²SCAN", "starting_structure": "a calculated one from the Alexandria database"}, "values": {"magnetic_order": "ferrimagnetic", "kind_of_order_is_decided_in_this_method": false, "net_moment_μB_per_formula_unit": 1.71, "magnetisation_T": 0.2, "site_moments_μB": {"Fe1": -2.25, "Fe2": 2.19, "Ir": -0.09, "Al2": -0.06}, "spin_polarisation_at_fermi_level_percent": -18, "with_spin_orbit": {"sizes_of_spin_moments_μB": {"Fe": 2.21}, "net_spin_moment_μB_per_formula_unit": 1.75}, "without_it_on_the_same_k_points": {"sizes_of_spin_moments_μB": {"Fe": 2.22}, "net_spin_moment_μB_per_formula_unit": 1.78}, "list_of_orders": [{"order": "the ground state's order (spins opposed in none of the Fe1–Fe1 pairs at 2.83 Å, all of the Fe1–Fe2 pairs at 2.99 Å, none of the Fe2–Fe2 pairs at 4.20 Å and none at 4.30 Å)", "energy_meV_per_magnetic_atom": 0}, {"order": "spins opposed in none of the Fe1–Fe1 pairs at 2.83 Å, all of the Fe1–Fe2 pairs at 2.99 Å, none of the Fe2–Fe2 pairs at 4.20 Å and all at 4.30 Å", "energy_meV_per_magnetic_atom": 6.8}, {"order": "spins opposed in none of the Fe1–Fe1 pairs at 2.83 Å, half of the Fe1–Fe2 pairs at 2.99 Å, none of the Fe2–Fe2 pairs at 4.20 Å and all at 4.30 Å", "energy_meV_per_magnetic_atom": 43}, {"order": "spins opposed in all of the Fe1–Fe1 pairs at 2.83 Å, half of the Fe1–Fe2 pairs at 2.99 Å, all of the Fe2–Fe2 pairs at 4.20 Å and all at 4.30 Å", "energy_meV_per_magnetic_atom": 86}]}, "ground_state": {"method": "r²SCAN", "program": "dft", "energy_above_hull_meV_per_atom": 88}, "notes_on_the_results": {"notes": ["By their coarse meshes of k-points, the list's energies can be several meV off.", "The polarisation is averaged over about 0.1 eV, and is negative since it favours the minority spin.", "The magnetic order is undecided, since the lowest states are too close to rank with confidence. One of them has opposed spins and no net moment, and the values are for another. Spins are parallel out to 2.83 Å, and opposed in all of the Fe1–Fe2 pairs at 2.99 Å and in all at 4.12 Å.", "This is the lowest state found from 23 collinear starts. The list's distances and energies, per Fe, are from rougher runs with fewer k-points, on the structure relaxed from parallel spins. Some spins of a parallel start turned over by themselves, so there is no relaxed parallel state to compare with. The list leaves out further states, from +55 up."]}}